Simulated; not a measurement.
{"formula": "CdS", "space_group": "F-43m", "property": "a dopant's or impurity's charge states, levels and formation energy", "of": {"defect": "Ni on Cd's site"}, "series": ["Guests on Cd's site in CdS (F-43m)", "Ni on Cd's site in different crystals"], "results": {"r²SCAN": {"method": {"name": "r²SCAN supercell at one k-point, searched from several starting structures in PBEsol, corrected for its size, and set against HSE06's band edges, with the energies of the states that are stable or nearly so from a larger supercell of 128 atoms", "program": "VASP 6.6.1 for the supercells and the alignment of the band edges, and our DFT code for the host's permittivities, gap in HSE06 and competing phases, with our own scripts for the search, the relaxations and the size correction", "known_error": "As it's run here, against 45 measured levels of 3d metals on a site (19 in Si or Ge), this method was 0.21 eV off on average, or 17% of the gap (101% at worst), and mostly too high, where guessing mid-gap is 24% off. Any that it didn't find in the gap (8) count as at its edge. That missed our pass mark, since it often mistook the change from one guest to another. As it's run here, 30 levels of 3d metals were 0.19 eV from measured ones on average, or 22% of their mean depth, and mostly too high. Any that it didn't find in the gap (1) count as at its edge. The tests of the method as it's run here weren't blind: the calculation, and our rules for which values count, were refined after results on those cases had been seen, though nothing was fitted to them. With earlier builds and no larger supercell, a blind test passed our mark on 28 levels of Ti to Cu, nearly all in tetrahedral semiconductors, whose depths were 0.18 eV from measured ones on average (21% of the mean depth), though both in gaps of over 3.5 eV were 0.8 eV too high. Formation energies were checked only for 8 interstitial 3d metals in Si, and were 0.43 eV (16%) from measured ones on average, and mostly too low.", "formation_energies": "They are VASP's, all raised by 0.01 eV, which is our DFT code's difference from it on single points at a charge of 0, each with its own elements. That is because VASP's PAW files here are lighter."}, "values": {"host_band_gap_in_HSE06_eV": 2.11, "stable_charges": [1, 0], "further_charges_may_be_stable": true, "transition_levels": [{"charges": "+1/0", "above_valence_band_eV": 0.48, "below_conduction_band_eV": 1.63}], "formation_energy_with_fermi_level_at_valence_band_top_eV": {"+1": 0.17, "0": 0.65, "-1": 2.85}, "formation_energy_with_fermi_level_in_mid_gap_eV": 0.65, "growth_for_these_energies": {"favours_the_defect": "most", "chemical_potentials_from_elements_at_0_K_eV": {"Ni": -0.14, "Cd": -0.75}, "in_equilibrium_with": ["solid NiS"]}, "unpaired_electrons": {"+1": 3, "0": 2}, "capture_of_a_carrier": {"charge_before": 1, "captures": "electron", "zero_phonon_line_eV": 1.63, "relaxation_energy_eV": 0.31, "mean_phonon_energy_meV": 31, "huang_rhys_factor": 9.9, "classical_barrier_to_nonradiative_capture_eV": 1.42, "emission_peak_if_radiative_eV": 1.32, "emission_width_at_300_K_eV": 0.31}}, "bader_charges": {"method": "Bader's partition of r²SCAN's density in our DFT code, on VASP's structures and spins, in units of e. They are usually much smaller than formal charges.", "by_the_cell's_charge": {"+1": {"guest": 0.91, "atom_that_it_replaces": 0.94, "nearest_neighbours": [{"element": "S", "count": 4, "mean_charge": -0.84, "in_the_perfect_crystal": -0.94}]}, "0": {"guest": 0.89, "atom_that_it_replaces": 0.94, "nearest_neighbours": [{"element": "S", "count": 4, "mean_charge": -0.92, "in_the_perfect_crystal": -0.94}]}}}, "second_code": {"method": "Our DFT code repeated the stable states in r²SCAN as single points on VASP's structures and spins, with its own PAW files and its own energies of the elements. It then searched each for a lower electronic state, with the spin free and the atoms held. The structures, the band edges, any change in a larger supercell and any hydrogen-like estimate are taken from the first calculation, so those aren't checked.", "levels_above_valence_band": {"(+1/0)": {"VASP_eV": 0.48, "dft_eV": 0.47, "difference_as_percent_of_the_gap": -0.4}}, "formation_energy_from_the_elements_in_mid_gap": {"VASP_eV": 1.24, "dft_eV": 1.25, "difference_as_percent": 0.9}, "search_by_charge": {"+1": "It found no state more than 0.05 eV lower.", "0": "It found no state more than 0.05 eV lower."}}}, "HSE06": {"method": {"name": "HSE06 supercell at one k-point, with the atoms relaxed from where r²SCAN left them after a search in PBEsol, and corrected for its size, with r²SCAN's changes of energy in a larger supercell of 128 atoms", "program": "Our DFT code, after the semilocal runs in VASP 6.6.1, with our own scripts for the search, the relaxations and the size correction", "known_error": "As it's run here, against 45 measured levels of 3d metals on a site (19 in Si or Ge), this method was 0.18 eV off on average, or 16% of the gap (101% at worst), where guessing mid-gap is 24% off. Any that it didn't find in the gap (7) count as at its edge. That missed our pass mark, since it often mistook the change from one guest to another. As it's run here, 30 levels of 3d metals were 0.18 eV from measured ones on average, or 21% of their mean depth. Any that it didn't find in the gap (5) count as at its edge. The tests of the method as it's run here weren't blind: the calculation, and our rules for which values count, were refined after results on those cases had been seen, though nothing was fitted to them."}, "values": {"host_band_gap_eV": 2.11, "stable_charges": [0], "transition_levels": []}}, "DD-RSH-CAM": {"method": {"name": "DD-RSH-CAM supercell at one k-point, with the atoms relaxed from where r²SCAN left them after a search in PBEsol, and corrected for its size, with r²SCAN's changes of energy in a larger supercell of 128 atoms", "program": "Our DFT code, after the semilocal runs in VASP 6.6.1, with our own scripts for the search, the relaxations and the size correction", "known_error": "As it's run here, against 42 measured levels of 3d metals on a site (19 in Si or Ge), this method was 0.23 eV off on average, or 19% of the gap (89% at worst), where guessing mid-gap is 24% off. Any that it didn't find in the gap (7) count as at its edge. That missed our pass mark, since it often mistook the change from one guest to another. It gave no value for 3 more. As it's run here, 27 levels of 3d metals were 0.44 eV from measured ones on average, or 51% of their mean depth. We count that as a miss. Any that it didn't find in the gap (7) count as at its edge. It gave no value for 3 more, which may be the harder ones. The tests of the method as it's run here weren't blind: the calculation, and our rules for which values count, were refined after results on those cases had been seen, though nothing was fitted to them."}, "values": {"host_band_gap_eV": 2.68, "stable_charges": [0], "transition_levels": []}}}, "agreement": "The functionals r²SCAN, HSE06 and DD-RSH-CAM disagree on whether this defect can turn positive (a donor level): in r²SCAN it is stable at a charge of +1 and 0; in HSE06 and DD-RSH-CAM at 0. A level counts here however deep it is, and needn't dope the crystal. Further charges may be stable in r²SCAN. No level has a value in two of them. These results aren't independent: the hybrids start from r²SCAN's structures and spins, or from each other's, and try no other charge, and r²SCAN takes HSE06's band edges.", "formation_energy_from_the_elements_in_mid_gap": {"about": "The guest comes from its element at 0 K, and any atom that it replaces returns to its own, so no compound limits their chemical potentials. The Fermi level is in the middle of HSE06's gap, and each method has its own lowest charge there. The elements have r²SCAN's structures and magnetic orders in each method, but for weak moments and moves worth under 0.05 eV, and any change that r²SCAN found in a larger supercell is added in each. Unless it's noted otherwise, the r²SCAN and rev-vdW-DF2 values are VASP's, shifted by our DFT code's difference from it on single points in r²SCAN. The HSE06 value comes from the same code and supercells as its levels, with no dispersion forces. The rev-vdW-DF2 value comes from single points in VASP on r²SCAN's structures and spins, at each charge within 0.5 eV of the lowest in r²SCAN. HSE06's and rev-vdW-DF2's formation energies haven't been checked against measurements. HSE06's value rests on elemental Ni, and a hybrid is poorly suited to a magnetic metal.", "r²SCAN": {"program": "VASP, shifted towards our DFT code", "charge": 0, "energy_eV": 1.25}, "HSE06": {"program": "our DFT code", "charge": 0, "energy_eV": 0.49, "by_charge_with_fermi_level_at_valence_band_top_eV": {"0": 0.49}}, "rev-vdW-DF2": {"program": "VASP, shifted towards our DFT code", "charge": 0, "energy_eV": 1.56}, "agreement": {"on_the_sign": "they agree", "spread_eV": 1.07, "spread_as_percent_of_the_mean_size": 97}}, "explaining_quantities": {"about": "These are for the first supercell, and the charges that came out stable, except those whose energy is only an estimate. Each functional relaxes from the last one's structure, and stops once it's predicted to gain under 8 meV more (16 in r²SCAN, after its first step), so distances may be a few hundredths of an Å off its own minimum, or still the last one's. One k-point can split bonds that should be equal, by as much as 6% for a soft centre in a narrow gap, and so a splitting of that size doesn't show a real distortion. A guest's move off its site may be false too. Orbitals are Kohn–Sham ones at the supercell's one k-point, which misses the band edges, and count from that functional's own valence-band top with no correction for the cell's charge, so they aren't transition levels. The nearest atoms needn't all be bonded.", "host_band_edges_on_r²SCAN's_structure_with_the_mean_potentials_aligned": {"r²SCAN": {"valence_band_top_eV": 0.0, "conduction_band_bottom_eV": 1.53}, "HSE06": {"valence_band_top_eV": -0.39, "conduction_band_bottom_eV": 1.72}}, "host_static_permittivity_in_r²SCAN_principal_values": [9.1, 9.1, 9.1], "r²SCAN": {"moments_and_shares": "within VASP's atomic spheres", "nearest_atoms_of_the_replaced_atom_Å": {"S": [2.54, 2.54, 2.55, 2.55]}, "by_charge": {"+1": {"no_atom_moved_in_this_functional": true, "nearest_atoms_Å": {"S": [2.27, 2.27, 2.27, 2.27]}, "guest_off_its_site_Å": 0.04, "largest_move_of_a_host_atom_Å": 0.3, "the_cell's_moment_μB": 3, "moment_on_the_guest_μB": 1.56, "highest_filled_orbital": {"eV": -0.1, "percent_on_the_guest": 2}, "lowest_empty_orbital": {"eV": 0.46, "percent_on_the_guest": 58}}, "0": {"nearest_atoms_Å": {"S": [2.32, 2.32, 2.34, 2.34]}, "guest_off_its_site_Å": 0.09, "largest_move_of_a_host_atom_Å": 0.27, "the_cell's_moment_μB": 2, "moment_on_the_guest_μB": 1.49, "highest_filled_orbital": {"eV": -0.02, "percent_on_the_guest": 54}, "lowest_empty_orbital": {"eV": 1.37, "percent_on_the_guest": 83}}}}, "HSE06": {"moments_and_shares": "Hirshfeld's and Voronoi's, in our DFT code", "nearest_atoms_of_the_replaced_atom_Å": {"S": [2.54, 2.54, 2.55, 2.55]}, "by_charge": {"0": {"nearest_atoms_Å": {"S": [2.36, 2.36, 2.37, 2.37]}, "guest_off_its_site_Å": 0.08, "largest_move_of_a_host_atom_Å": 0.22, "the_cell's_moment_μB": 2, "moment_on_the_guest_μB": 1.69, "highest_filled_orbital": {"eV": -0.09, "percent_on_the_guest": 1}, "lowest_empty_orbital": {"eV": 2.68, "percent_on_the_guest": 75}}}}, "DD-RSH-CAM": {"moments_and_shares": "Hirshfeld's and Voronoi's, in our DFT code", "nearest_atoms_of_the_replaced_atom_Å": {"S": [2.54, 2.54, 2.55, 2.55]}, "by_charge": {"0": {"nearest_atoms_Å": {"S": [2.4, 2.41, 2.42, 2.42]}, "guest_off_its_site_Å": 0.06, "largest_move_of_a_host_atom_Å": 0.17, "the_cell's_moment_μB": 2, "moment_on_the_guest_μB": 1.89, "highest_filled_orbital": {"eV": -0.11, "percent_on_the_guest": 0}, "lowest_empty_orbital": {"eV": 3.64, "percent_on_the_guest": 1}}}}}, "structure": {"host": {"relaxed_in": "r²SCAN", "relaxed_by": "our DFT code", "cell": {"a": 5.878}, "sites": [["Cd", "4a", 0, 0, 0], ["S", "4c", 0.25, 0.25, 0.25]], "starting_structure": "a measured one from the Crystallography Open Database"}, "defect_in_r²SCAN": {"supercell_vectors_Å": [[-8.816, 0.0, 8.816], [0.0, 8.816, 8.816], [-8.816, 8.816, 0.0]], "the_16_nearest_atoms_from_the_guest_by_charge_Å": {"+1": [["S", 1.32, -1.28, -1.33], ["S", -1.3, 1.33, -1.29], ["S", 1.3, 1.34, 1.29], ["S", -1.33, -1.28, 1.32], ["Cd", 2.91, -2.87, 0.01], ["Cd", 0.0, -2.87, 2.91], ["Cd", -0.01, -2.87, -2.92], ["Cd", -2.92, -2.87, -0.01], ["Cd", 2.9, 0.04, 2.91], ["Cd", -2.91, 0.04, -2.91], ["Cd", 2.91, 0.06, -2.92], ["Cd", -2.92, 0.06, 2.91], ["Cd", -0.02, 2.95, 2.91], ["Cd", 2.91, 2.95, -0.02], ["Cd", 0.0, 2.94, -2.91], ["Cd", -2.91, 2.95, 0.01]], "0": [["S", 1.39, 1.21, 1.39], ["S", -1.39, 1.23, -1.39], ["S", 1.33, -1.41, -1.3], ["S", -1.3, -1.41, 1.33], ["Cd", 2.92, 2.8, 0.03], ["Cd", 0.03, 2.8, 2.92], ["Cd", -2.91, 2.81, -0.02], ["Cd", -0.02, 2.81, -2.91], ["Cd", -2.88, -0.1, 2.9], ["Cd", 2.9, -0.1, -2.88], ["Cd", 0.02, -2.97, -2.88], ["Cd", -2.88, -2.97, 0.02], ["Cd", -2.93, -0.09, -2.93], ["Cd", 2.9, -2.97, 0.0], ["Cd", 0.0, -2.97, 2.9], ["Cd", 2.94, -0.1, 2.94]]}}}, "notes": {"on all the methods": ["Charges from +2 to −2 were calculated, in a supercell of 54 atoms whose images lie 12.5 Å apart. There, at one mean-value k-point, away from Γ, VASP relaxed 36 defect structures with PBEsol, and then, with r²SCAN, the best at each charge that the defect held. A relaxation stops, often at its first step in the second functional, once it is predicted to gain under 4 meV more in the first or 8 meV in the second (16 after its first step), and that gain is counted. One that runs out of steps may have up to 50 meV left. The size correction (after Kumagai and Oba) uses a static permittivity of 9.1. Of the structures in PBEsol, 12 began from random distortions, at charges of +1, 0 and −1. Where PBEsol left other forms near the best there, the lowest few were relaxed in r²SCAN too. That stage found no clearly lower state that is counted.", "An electron that might trap itself beside it wasn't sought.", "Only the nearest neighbours are listed, so longer bonds may be left out.", "Every value leaves out spin–orbit coupling, which in r²SCAN narrows the host's gap by 0.02 eV (1%).", "The host was relaxed with its symmetry kept. On a coarser k-mesh that both codes took, VASP's gap with the supercell's PAW files differs from our DFT code's in HSE06 by −0.006 eV (−0.3%), and in DD-RSH-CAM by +0.008 eV (+0.3%).", "DD-RSH-CAM's share of exact exchange comes from the electronic permittivity in r²SCAN, and wasn't made self-consistent. Fitted to the screening in the random-phase approximation on r²SCAN's bands, its inverse range is 1.23 Å⁻¹.", "The search can still miss a lower structure. In 91 settled defects of a random sample, twelve further random starting structures at each charge that they held lowered the least energy at some Fermi level by over 0.1 eV in 11, in r²SCAN's first supercell. The median of those falls was 0.4 eV (17% of the gap), and the largest 1.9 eV. Counting unstable charges too, 27 of 424 states fell by over 0.1 eV. This record's values include no such further random structures.", "To scale any error here, 0.1 eV is 4.7% of this crystal's gap in HSE06. The tests and other runs of ours that the methods' notes cite mostly used earlier builds of the programs."], "on r²SCAN": ["Aligned by the mean electrostatic potential, HSE06's valence-band top lies 0.39 eV below r²SCAN's, and its conduction-band bottom 0.19 eV above r²SCAN's, whose gap is 1.53 eV with the supercell's settings. Unless it is said below, a deep level stays put while those edges move, so its depth changes by that edge's shift.", "With r²SCAN, VASP also relaxed the states that are stable or nearly so in a larger supercell, of 128 atoms whose images lie 16.6 Å apart, and corrected them likewise. That changed their energies by −0.09 eV at +1, −0.02 eV at 0 and −0.03 eV at −1. The results include those changes, while the structures and the relaxation that follows a capture are the first cell's. Any other charge takes the change of the nearest one that was repeated. Counting from the valence-band top, the first cell alone gave (+1/0) at 0.41 eV.", "No negative state was found to be stable in the gap (though the crossing (0/−1) lies only 0.10 eV inside the conduction band).", "At a charge of 0, with two unpaired electrons and 83% of the atoms' spin on one Ni, it has 4 S at 2.33 Å, where Cd had 4 S at 2.55 Å. At a charge of +1, with three unpaired electrons and 63% of the atoms' spin on one Ni, it has 4 S at 2.27 Å, where Cd had 4 S at 2.55 Å.", "At a charge of +1 the defect can capture an electron from the conduction-band bottom, which frees 1.63 eV. The atoms then move, by 2.3 amu^½ Å in mass-weighted distance, and give 0.31 eV to phonons, so the emission peaks at 1.32 eV. Of that relaxation, 0.11 eV is the correction for the cell's size, mostly for the ions' polarisation beyond it. The motion and its forces are only those within the cell. By the forces that set off that motion, the phonons' mean energy is 31 meV, and so the Huang–Rhys factor is 9.9. That makes the band 0.23 eV wide at half its height in the cold, and 0.31 eV at 300 K. The two states' parabolas cross 1.4 eV up, which is the classical barrier to capture without light. Any error in HSE06's gap passes into these energies. Stiff modes rule the phonons' mean energy, so the Huang–Rhys factor is a lower bound. This isn't the light of a transition within Ni's own d or f shells, which wasn't calculated. In our tests of an earlier version of this method in GaN, emission peaks were 0.15 to 0.9 eV too low, or 4 to 26% of its gap.", "Where Ni has a partly filled d or f shell, its levels are less sure, since r²SCAN misplaces such a shell. At a charge of +2 a state with two unpaired electrons lay lowest in PBEsol, but had some of its charge in a band. So the one that was kept, with no unpaired electrons, may be an excited state, and that charge more stable than it seems.", "With the Fermi level at the valence-band top, the formation energy is 6.17 eV at a charge of −2. By these runs that charge is never stable, and in a larger cell the defect may not keep it.", "No formation energy is given at a charge of +2, where the spin that lay lowest in PBEsol had some of its charge in a band, so that the one that was kept may be an excited state.", "The chemical potentials rest on energies at 0 K in r²SCAN, by our DFT code, of the elements, the host and any competing phases, each relaxed within its symmetry and searched for lower magnetic states in small cells. Those phases were picked from lists of known and predicted crystals by earlier calculations and learned potentials' estimates, so one may have been missed. Unmeasured cells that seem to be only the host with a little of the guest weren't counted.", "The formation energy depends only on the difference between the two chemical potentials, and other pairs may give the same."], "on HSE06": ["Our DFT code then relaxed the perfect cell and six of the defect's structures in HSE06, on the same lattice. The perfect cell's atoms hardly moved. The valence-band top is the perfect cell's highest level, moved by HSE06's step from its k-point to the true top, and the gap of 2.1 eV is HSE06's by our DFT code.", "At each structure's end our DFT code searched for a lower electronic state, with the net spin free. The atoms were held in that search, so it can miss a state that is lower only once they have moved. At a charge of +2 it found a state 0.63 eV lower, with a net moment of 2.0 μB, which isn't counted, since a carrier is in a band or a wide orbital there, which gains too much by exchange with itself in so small a cell. At a charge of −2 it found a state 0.58 eV lower, with a net moment of 0.0 μB, which isn't counted, since a carrier is in a band or a wide orbital there, which gains too much by exchange with itself in so small a cell.", "With r²SCAN, VASP also relaxed the states that are stable or nearly so in a larger supercell, of 128 atoms whose images lie 16.6 Å apart, and corrected them likewise. That changed their energies by −0.09 eV at +1, −0.02 eV at 0 and −0.03 eV at −1. HSE06 wasn't run in that cell, and its energies at those charges are given the same changes. Any other charge takes the change of the nearest one that was repeated.", "The defect is neutral at every Fermi level, with no level found in the gap. No positive state was found to be stable in the gap (though the crossing (+1/0) lies only 0.06 eV inside the valence band). No negative state was found to be stable in the gap (though the crossing (0/−1) lies only 0.19 eV inside the conduction band).", "Counting from the valence-band top, the study from r²SCAN's energies, in the same gap, has (+1/0) at 0.48 eV.", "At a charge of 0, with two unpaired electrons and 84% of the atoms' spin on one Ni, it has 4 S at 2.37 Å, where Cd had 4 S at 2.55 Å.", "The defect's own relaxation in HSE06 gained 0.07 eV at +2, 0.02 eV at +1, 0.03 eV at 0, 0.08 eV at −1 and 0.03 eV at −2.", "Where Ni has a partly filled d or f shell, its levels are less sure, since its starting structures and spins come from semilocal functionals, and a hybrid too can misplace such a shell."], "on DD-RSH-CAM": ["Our DFT code then relaxed the perfect cell and six of the defect's structures in DD-RSH-CAM, on the same lattice. The perfect cell's atoms hardly moved. The valence-band top is the perfect cell's highest level, moved by DD-RSH-CAM's step from its k-point to the true top, and the gap of 2.7 eV is DD-RSH-CAM's by our DFT code. DD-RSH-CAM's share of exact exchange falls from 100% at short range to 18% at long range, which is the inverse of the crystal's electronic permittivity, and is half way between at 0.4 Å.", "At each structure's end our DFT code searched for a lower electronic state, with the net spin free. The atoms were held in that search, so it can miss a state that is lower only once they have moved. At a charge of −2 it found a state 1.66 eV lower, with a net moment of 2.0 μB, which isn't counted, since a carrier is in a band or a wide orbital there, which gains too much by exchange with itself in so small a cell.", "With r²SCAN, VASP also relaxed the states that are stable or nearly so in a larger supercell, of 128 atoms whose images lie 16.6 Å apart, and corrected them likewise. That changed their energies by −0.09 eV at +1, −0.02 eV at 0 and −0.03 eV at −1. DD-RSH-CAM wasn't run in that cell, and its energies at those charges are given the same changes. Any other charge takes the change of the nearest one that was repeated.", "The defect is neutral at every Fermi level, with no level found in the gap. No positive state was found to be stable in the gap. No negative state was found to be stable in the gap.", "Counting from the valence-band top, the study from r²SCAN's energies, in HSE06's gap of 2.1 eV, has (+1/0) at 0.48 eV. That puts (+1/0) 1.63 eV below HSE06's conduction-band bottom.", "At a charge of 0, with two unpaired electrons and 94% of the atoms' spin on one Ni, it has 4 S at 2.41 Å, where Cd had 4 S at 2.55 Å.", "In DD-RSH-CAM some of the charge is in a band at a charge of +2 and +1, so those are left out.", "The defect's own relaxation in DD-RSH-CAM gained 0.12 eV at 0, 0.17 eV at −1 and 0.51 eV at −2.", "Where Ni has a partly filled d or f shell, its levels are less sure, since its starting structures and spins come from semilocal functionals, and a hybrid too can misplace such a shell.", "These further numbers aren't settled. A state at a charge of +1 isn't counted, since some of the charge is in a band. If it is counted, then by DD-RSH-CAM's own states, at +2, +1, 0, −1 and −2, (+1/0) lies 0.16 eV above the valence-band top. The energy of so spread a hole depends on the cell. At its one k-point, the perfect crystal's highest filled level lies 0.10 eV below the valence-band top, and the hole gains up to 0.29 eV by exchange with itself."]}, "run_times": ["HSE06 single point, with a search for lower states, in our DFT code (54 atoms): 572 s on 8 vCPUs (Intel Xeon).", "HSE06 relaxation, with a search for lower states, in our DFT code, 7 runs (54 atoms): 204 to 4,136 s each on 8 vCPUs (Intel Xeon).", "HSE06 band edges of the host in our DFT code (2 atoms): 31 s on 16 vCPUs (Intel Xeon).", "DD-RSH-CAM single point, with a search for lower states, in our DFT code (54 atoms): 390 s on 8 vCPUs (AMD EPYC).", "DD-RSH-CAM relaxation, with a search for lower states, in our DFT code, 7 runs (54 atoms): 196 to 24,159 s each on 8 vCPUs (AMD EPYC, Intel Xeon).", "DD-RSH-CAM band edges of the host in our DFT code (2 atoms): 38 s on 16 vCPUs (Intel Xeon).", "HSE06 single point of a reference in our DFT code, 2 runs (1 to 2 atoms): 22 to 94 s each on 8 vCPUs (AMD EPYC).", "r²SCAN single point, with a search for lower states, in our DFT code, 3 runs (54 atoms): 46 to 158 s each on 8 vCPUs (AMD EPYC).", "r²SCAN single point of a reference in our DFT code, 2 runs (1 to 2 atoms): 4 to 5 s each on 8 vCPUs (AMD EPYC)."]}